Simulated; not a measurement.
{"formula": "RbBaPaO4", "space_group": "I4mm", "property": "orbital make-up of the electronic states", "method": {"name": "r²SCAN, with Löwdin's projections of the states", "program": "our DFT code", "known_error": "In our tests on 61 crystals, our DFT code and VASP agreed within 0.05 eV on a centre and 1 point on a share nine times in ten, but another choice of orbitals often changes a share by 10 to 60% of itself, and typically moves a centre by 0.1 eV, or by 0.3 for an early metal's d and 0.7 for a metal's p."}, "notes": ["Our DFT code projects the states on free atoms' orbitals, made orthogonal by Löwdin's method, and our own script averages over energy, so counts and shares are approximate.", "A shell's centre is the mean energy of the middle 80% of its filled states, over all its element's atoms, and its marks are the means around their 10% and 90% points. Its count includes its share of the bonds, so a formally empty shell has one too.", "What a shell has below the lowest energy that is counted, as in the 2s bands of N, O and F, is left out, so its count can be short.", "Energies are from the valence-band top, and states are counted down to −12 eV, or −17 for Rb 4p and Ba 5p. A shell may have gaps between its marks, so its centre is a mean and needn't be a level. Weight in a distant band can pull a mark far out, and the centre too.", "In reality the 5f states of Pa are much changed by spin–orbit coupling and by correlation, which are left out, so their figures are only a rough guide.", "The shares of the highest filled and the lowest empty state are means over any states that are degenerate with them. Those within 0.3 eV can differ, since a flatter band nearby can outweigh that state.", "The rest of the states lies in shells that aren't named, such as most elements' outer s, or in no orbital, as between the atoms. Most metals' empty p shells aren't projected on, so their neighbours' counts and shares take in part of that weight.", "The empty d shell of Ba is projected on for the shares, and not for the counts.", "The d shells of Ba and Pa are wide enough to take in part of the neighbours' states, so their weight in the filled states can be too high.", "These states are calculated without spin–orbit coupling, which would split Ba 5p and Rb 4p.", "The remaining notes are on the crystal's structure and ground state.", "Few compounds of Pa have been made, so a missing competing phase is likelier than usual.", "Where empty 5f levels set the gap, that in r²SCAN can be far narrower than a hybrid functional's, and we haven't tested it against measurement.", "With spin–orbit coupling a gap in r²SCAN is usually too narrow, so it needn't be nearer the real one than the gap without."], "structure": {"cell": {"a": 4.439, "c": 13.6}, "sites": [["Rb", "2a", 0, 0, 0], ["Ba", "2a", 0, 0, 0.3008], ["Pa", "2a", 0, 0, 0.6467], ["O", "2a", 0, 0, 0.493], ["O", "2a", 0, 0, 0.8007], ["O", "4b", 0, 0.5, 0.1606]], "relaxed_in": "r²SCAN", "starting_structure": "a calculated one from the Alexandria database"}, "values": {"filled_shells": {"Rb 4p": {"electrons_per_atom": 5.9, "centre_eV": -9.66, "lower_mark_eV": -9.8, "upper_mark_eV": -9.6}, "Ba 5p": {"electrons_per_atom": 5.9, "centre_eV": -11.43, "lower_mark_eV": -11.6, "upper_mark_eV": -11.1}, "Pa 6d": {"electrons_per_atom": 1.7, "centre_eV": -2.83, "lower_mark_eV": -5.4, "upper_mark_eV": -1.8}, "Pa 5f": {"electrons_per_atom": 1.6, "centre_eV": -1.53, "lower_mark_eV": -2.7, "upper_mark_eV": -0.3}, "O 2p": {"electrons_per_atom": 4.9, "centre_eV": -1.75, "lower_mark_eV": -3.1, "upper_mark_eV": -0.5}}, "shares_within_0.3_eV_of_the_valence_band_top_percent": {"O 2p": 75, "Pa 5f": 12, "Ba 5d": 3, "the rest": 10}, "shares_within_0.3_eV_of_the_conduction_band_bottom_percent": {"Pa 5f": 96, "Ba 5d": 2, "the rest": 1}, "shares_of_the_highest_filled_state_percent": {"O 2p": 77, "Pa 5f": 9, "Ba 5d": 3, "the rest": 12}, "shares_of_the_lowest_empty_state_percent": {"Pa 5f": 94, "Ba 5d": 4, "Pa 6d": 1}}, "ground_state": {"method": "r²SCAN", "program": "our DFT code", "energy_above_hull_meV_per_atom": 6, "magnetic_order": "none"}, "notes_on_the_results": {"notes": ["The highest energy at which Rb 4p holds most of the states is −9.55 eV, and the next band begins 5.45 eV above that. The highest energy at which Ba 5p holds most of the states is −11.10 eV, and the next band begins 1.25 eV above that."]}, "run_times": {"this_property": ["Our DFT code, r²SCAN single point with density of states, 2 runs (7 atoms, 6×6×6 k-mesh, 13×13×13 k-mesh for the density of states): 19 to 23 s each on 16 vCPUs (Intel Xeon).", "Of these, the runs added for the analysis of the shells (methods run: r²SCAN) used 5.1 vCPU-minutes.", "Of these, the runs added for the analysis of the band edges (methods run: r²SCAN) used 6.1 vCPU-minutes.", "A calculation may also rest on runs that weren't added for it."]}}